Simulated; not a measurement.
{"formula": "Tl2CrO4", "space_group": "C2/m", "property": "spin–orbit splittings at the band edges", "method": {"name": "r²SCAN with spin–orbit coupling", "program": "dft", "known_error": "In our tests on 11 semiconductors with no atom heavier than tellurium, r²SCAN's split-off energies were typically 5% under the measured ones (in Carrier and Wei, arXiv:cond-mat/0403409), while its gaps are usually too narrow, and its spin splittings have had only one test against measurement (Sakano et al., arXiv:1205.3005)."}, "notes": ["The bands, and so the gap, were made self-consistent with spin–orbit coupling, with no atom moved.", "The crystal has an inversion, which with time reversal keeps every level twofold, so no band's spins are split.", "The remaining notes are on the crystal's structure and ground state.", "The gap in r²SCAN is typically 20 to 30% too narrow, by our tests."], "structure": {"cell": {"a": 12.757, "b": 5.795, "c": 14.706, "beta": 113.42}, "sites": [["Tl", "4i", 0.0058, 0, 0.1331], ["Tl", "4i", 0.1225, 0, 0.6323], ["Tl", "4i", 0.3174, 0, 0.8875], ["Tl", "4i", 0.4228, 0, 0.6133], ["Cr", "4i", 0.2235, 0, 0.3615], ["Cr", "4i", 0.3604, 0, 0.1419], ["O", "4i", 0.1723, 0, 0.4475], ["O", "4i", 0.2264, 0, 0.0641], ["O", "4i", 0.3637, 0, 0.4136], ["O", "4i", 0.4432, 0, 0.0796], ["O", "8j", 0.1106, 0.2647, 0.7889], ["O", "8j", 0.1782, 0.2328, 0.2915]], "relaxed_in": "r²SCAN", "starting_structure": "a measured one from the Crystallography Open Database"}, "values": {"r²SCAN_gap_without_the_coupling_eV": 2.41, "r²SCAN_gap_with_the_coupling_eV": 2.37, "valence_top_at": "Γ", "conduction_bottom_at": "Γ", "valence_spin_splitting_meV": 0, "valence_spin_splitting_coefficient_α_eV_Å": 0, "conduction_spin_splitting_meV": 0, "conduction_spin_splitting_coefficient_α_eV_Å": 0}, "ground_state": {"method": "r²SCAN", "program": "dft", "energy_above_hull_meV_per_atom": 0, "magnetic_order": "none"}, "notes_on_the_results": {"notes": ["Without the coupling, neither edge is a threefold level that lies clear of the other bands, so no split-off energy is given."]}, "run_times": {"this_property": ["r²SCAN+SOC single point with band energies (28 atoms, 25 k-points, with a search for the band edges over many further k-points): 26 s on 16 vCPUs (AMD EPYC)."]}}